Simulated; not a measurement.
{"formula": "MoSe4I", "space_group": "P-1", "property": "relaxed structure and formation energy", "method": {"name": "r²SCAN+rVV10", "program": "dft", "known_error": "On layered crystals in our tests, it missed measured formation enthalpies by 0.08 eV per atom and volumes by 1.9% on average. Its competing phases and elements may have used any of our builds. Put on one zero, their energies agreed within 0.13 meV per atom in nine of ten, but about one magnetic run in fifty ended in another state."}, "notes": ["The values with spin–orbit coupling rest on a further run, with no atom moved. All the others leave it out.", "The hull is built from a list of measured and predicted phases of these elements, in the same method. Most of those were relaxed by a learned potential and then loosely by DFT, which in a few left the potential's cell as it was.", "In our tests the cohesive energies of 22 transition metals missed by 0.4 eV per atom on average, and a compound carries its elements' errors in proportion.", "A label such as Se1 counts that element's sites, in the structure's order.", "The formation energy is relative to bcc Mo, trigonal Se and solid I₂.", "Our list of phases has no other structure of this formula, so none was compared.", "The gap in r²SCAN+rVV10 is typically 20 to 30% too narrow, by our tests."], "structure": {"cell": {"a": 6.394, "b": 7.348, "c": 8.413, "alpha": 107.66, "beta": 111.81, "gamma": 100.11}, "sites": [["Mo", "2i", 0.2214, 0.0013, 0.0007], ["Se", "2i", 0.0782, 0.8805, 0.2075], ["Se", "2i", 0.13, 0.3181, 0.1384], ["Se", "2i", 0.3288, 0.8086, 0.7316], ["Se", "2i", 0.4416, 0.7319, 0.9936], ["I", "2i", 0.327, 0.2291, 0.5701]], "relaxed_in": "r²SCAN+rVV10", "before_relaxation": {"source": "a calculated one from the Open Quantum Materials Database", "space_group": "P-1", "cell": {"a": 6.449, "b": 8.437, "c": 8.494, "alpha": 113.26, "beta": 112.31, "gamma": 96.67}, "sites": [["Mo", "2i", 0.2212, 0.0005, 0.0003], ["Se", "2i", 0.0966, 0.916, 0.2185], ["Se", "2i", 0.1152, 0.2877, 0.1441], ["Se", "2i", 0.3311, 0.8109, 0.7206], ["Se", "2i", 0.4622, 0.7661, 0.9961], ["I", "2i", 0.3366, 0.2386, 0.6018]]}}, "values": {"formation_energy_eV_per_atom": -0.382, "energy_above_hull_meV_per_atom": 0, "cohesive_energy_eV_per_atom": 3.43, "band_gap_eV": 1.19, "gap_is_direct": false, "least_direct_gap_eV": 1.28, "density_g_per_cm3": 5.41, "volume_Å3_per_atom": 27.55, "magnetic_order": "none", "formation_energy_with_spin_orbit_eV_per_atom": -0.379, "band_gap_with_spin_orbit_eV": 1.14, "least_direct_gap_with_spin_orbit_eV": 1.24, "dimensions_of_bonding": 2, "is_polar": false, "nearest_neighbours_Å": {"Se–Se": 2.33, "Mo–Se": 2.54, "Se–I": 2.94}, "neighbours": {"Mo": "8 Se at 2.54 to 2.68 Å and 1 Mo at 2.82 Å", "Se1": "1 Se at 2.50 Å, 2 Mo at 2.55 Å and 1 I at 2.94 Å", "Se2": "1 Se at 2.50 Å and 2 Mo at 2.54 Å", "Se3": "1 Se at 2.33 Å and 2 Mo at 2.67 and 2.68 Å", "Se4": "1 Se at 2.33 Å, 2 Mo at 2.62 Å and 1 I at 3.30 Å", "I": "2 Se at 2.94 and 3.30 Å (133° apart)"}, "lowest_mixture_of_other_formulas": [{"formula": "MoSe2", "space_group": "R3m", "share_of_atoms": 0.5, "formation_energy_eV_per_atom": -0.754, "structure_is_from": "the Materials Project"}, {"formula": "Se", "share_of_atoms": 0.278}, {"formula": "SeI3", "space_group": "C2/m", "share_of_atoms": 0.222, "formation_energy_eV_per_atom": -0.006, "structure_is_from": "OQMD"}], "energy_above_that_mixture_meV_per_atom": -3}, "notes_on_the_results": {"notes": ["DFT reaches this structure both by itself and after a learned potential has taken the relaxation's first steps. No distortion of lower symmetry was looked for, except any that an order of spins or orbitals brings, so the crystal may be unstable against one.", "The strongest bonds, judged by their lengths, form layers, and the shortest contact between those is Se–Se at 3.64 Å.", "No moments survive from a start with parallel spins.", "The band gap is indirect, from the zone-boundary point k = (0, 0.5, −0.5) to the zone-boundary point k = (0.5, 0, −0.5). The least direct gap lies at the zone-boundary point k = (0, 0.5, −0.5). Here k is in the reciprocal axes of the conventional cell."]}, "run_times": {"relaxation_and_ground_state": ["The learned potential PET-MAD, first guess at the structure, which DFT may not use (12 atoms): 21 s on 4 vCPUs (Intel Xeon).", "r²SCAN+rVV10 single point, 2 runs (12 atoms, 36 k-points, spin-polarised): 7 to 8 s each on 16 vCPUs.", "r²SCAN+rVV10 single point (12 atoms, 3×3×3 k-mesh): 13 s on 4 vCPUs (Intel Xeon).", "r²SCAN+rVV10 relaxation, 4 runs (12 atoms): from 7 s (3×3×3 k-mesh, 2 steps) to 29 s (36 k-points, 12 steps) on 16 vCPUs (Intel Xeon), summing to 80 s.", "r²SCAN+rVV10 single point with band energies, 2 runs (12 atoms, 36 k-points): 17 s (bands at 144 k-points) and 17 s (bands at 59 k-points) on 16 vCPUs (Intel Xeon).", "r²SCAN+rVV10+SOC single point with band energies (12 atoms, 3×3×3 k-mesh, bands at 12 k-points): 17 s on 16 vCPUs (Intel Xeon).", "Together these used 41 vCPU-minutes."]}}